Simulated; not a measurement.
{"formula": "SrEuAl3O7", "space_group": "Cmm2", "property": "effective masses", "method": {"name": "r²SCAN without spin–orbit coupling or phonons, as the bare bands' conductivity masses, averaged over each edge's carriers at 300 K", "program": "The DFT code and BoltzTraP2 26.3.1"}, "notes": ["A carrier's mass is the harmonic mean over directions.", "The distance to the next band is the least at one k-point, among the states within 0.1 eV of the edge.", "A density-of-states mass is that of one band with both spins which would hold as many carriers.", "Spin–orbit coupling on its heavy atoms can change the masses markedly.", "The moments are held in their order, which a real crystal may have lost at 300 K. Another order, even of nearly the same energy, can halve or double a heavy mass.", "Values are capped at 50 mₑ. A heavier mass is only rough, and the interpolation's noise can make it far too light.", "Coordinates of k are in the reciprocal axes of the conventional cell.", "The remaining notes are on the crystal's structure and ground state.", "r²SCAN puts Eu's filled 4f levels too high, which narrows the gap of a compound of divalent Eu or closes it, and its volume can be 5% too small. It also binds trivalent Eu too weakly, by about 0.6 eV for each Eu atom beyond its usual error, in our test against measurement.", "Beside the open 4f shell of trivalent Ce, Eu or Yb, the gap in r²SCAN usually opens at the 4f levels, and was 4 to 8 times too narrow in our tests on five oxides.", "r²SCAN can choose the wrong magnetic order, or give one to a crystal that really has none."], "caution": "Some of these results are doubtful; see the notes after them.", "values": {"electron_mass_mₑ": "over 50", "electron_masses_by_direction_mₑ": {"along c": "over 50", "along b": "over 50", "along a": "over 50"}, "electron_density_of_states_mass_mₑ": 12, "effective_density_of_conduction_states_at_300_K_per_cm3": 1e+21, "conduction_bottom_at": "Γ", "distance_to_the_next_conduction_band_of_its_spin_eV": 0.0, "distance_to_the_conduction_bottom_of_the_other_spin_eV": 3.92, "hole_mass_mₑ": 19, "hole_masses_by_direction_mₑ": {"along c": 12, "along a": 16, "along b": "over 50"}, "hole_density_of_states_mass_mₑ": 9.6, "effective_density_of_valence_states_at_300_K_per_cm3": 7.5e+20, "valence_top_at": "zone-boundary point k = (0, 1, 0.5)", "distance_to_the_next_valence_band_of_its_spin_eV": 0.0, "distance_to_the_valence_top_of_the_other_spin_eV": 0.3}, "structure": {"cell": {"a": 11.01, "b": 11.125, "c": 5.165}, "sites": [["Sr", "4e", 0, 0.1615, 0], ["Eu", "4d", 0.3389, 0, 0.0224], ["Al", "4c", 0.25, 0.25, 0.503], ["Al", "4d", 0.1474, 0, 0.469], ["Al", "4e", 0, 0.3592, 0.5486], ["O", "2a", 0, 0, 0.3524], ["O", "2b", 0, 0.5, 0.7017], ["O", "4d", 0.1576, 0, 0.8033], ["O", "4e", 0, 0.3718, 0.2117], ["O", "8f", 0.1254, 0.2898, 0.6941], ["O", "8f", 0.2175, 0.1229, 0.3091]], "relaxed_in": "r²SCAN", "starting_structure": "a guess, made by putting other elements into another crystal's structure, and relaxing or resizing it with learned potentials"}, "ground_state": {"method": "r²SCAN", "program": "dft", "energy_above_hull_meV_per_atom": 15, "magnetic_order": "ferromagnetic", "kind_of_order_is_decided_in_this_method": false}, "notes_on_the_results": {"notes": ["Electrons, whose edge lies at Γ: 52 mₑ along c, 53 along b and 56 along a, with a harmonic mean of 54. Their density-of-states mass, that of one band with both spins which would hold as many carriers as all their valleys do, is 11.8 mₑ. At the edge's own wavevector, the next band of its spin lies 0.03 eV higher. Among the states within 0.1 eV of the edge, that vertical distance falls to zero. The other spin's edge lies about 3.92 eV higher.", "Holes, whose edge lies at the zone-boundary point k = (0, 1, 0.5): 11.5 mₑ along c, 16.2 along a and 83 along b, with a harmonic mean of 18.7. Their density-of-states mass, that of one band with both spins which would hold as many carriers as all their valleys do, is 9.63 mₑ. At the edge's own wavevector, the next band of its spin lies 0.06 eV lower. Among the states within 0.1 eV of the edge, that vertical distance falls to zero. The other spin's edge lies about 0.30 eV lower.", "The gap of these bands, 0.68 eV, is well under HSE06's, 3.17, so their edges may be other states than the real ones, or have other shapes.", "The remaining notes are on the crystal's structure and ground state.", "Its Eu has a moment of about 6 μB, which marks it as trivalent, or nearly so. The real trivalent ion has no moment in its ground state, since its orbital moment, which is left out here, cancels its spin. r²SCAN also puts its one empty majority-spin 4f level at or just above the Fermi level, which closes any real gap or makes it far too narrow.", "The magnetic order is undecided, since the lowest states are too close to rank with confidence."], "on_the_method": {"known_error": "We have no test on magnets or on bands as narrow as its electrons' and holes', whose masses depend strongly on the functional, and whose real carriers often hop as small polarons."}}, "run_times": {"this_property": ["r²SCAN single point with band energies, 4 runs (24 atoms, 128 k-points, spin-polarised): from 32 s (bands at 39 k-points) to 2.2 min (bands at 320 k-points) on 16 vCPUs (Intel Xeon), summing to 6.1 min.", "BoltzTraP2, band interpolation and Boltzmann transport (24 atoms, 15 bands, 136 irreducible k-points): 5 s on 4 vCPUs (AMD EPYC).", "Together these used 98 vCPU-minutes."]}}